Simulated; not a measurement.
{"formula": "SiBr3", "space_group": "C2/m", "property": "spin–orbit splittings at the band edges", "method": {"name": "r²SCAN with spin–orbit coupling", "program": "dft", "known_error": "In our tests on 11 semiconductors with no atom heavier than tellurium, r²SCAN's split-off energies were typically 5% under the measured ones (in Carrier and Wei, arXiv:cond-mat/0403409), while its gaps are usually too narrow, and its spin splittings have had only one test against measurement (Sakano et al., arXiv:1205.3005)."}, "notes": ["The bands, and so the gap, were made self-consistent with spin–orbit coupling, with no atom moved.", "The crystal has an inversion, which with time reversal keeps every level twofold, so no band's spins are split.", "Coordinates of k are in the reciprocal axes of the conventional cell.", "The remaining notes are on the crystal's structure and ground state.", "In a crystal of molecules, the gap in r²SCAN+rVV10 was typically 35 to 45% narrower than by G₀W₀ in our tests."], "structure": {"cell": {"a": 6.578, "b": 11.38, "c": 7.425, "beta": 107.92}, "sites": [["Si", "4i", 0.0494, 0, 0.1644], ["Br", "4i", 0.2435, 0, 0.7506], ["Br", "8j", 0.24, 0.1593, 0.2691]], "relaxed_in": "r²SCAN+rVV10", "starting_structure": "a measured one from the Crystallography Open Database"}, "values": {"r²SCAN_gap_without_the_coupling_eV": 4.48, "r²SCAN_gap_with_the_coupling_eV": 4.44, "valence_top_at": "near k = (0.28, 0, 0.38)", "conduction_bottom_at": "near k = (0.64, 0, −0.06)", "valence_spin_splitting_meV": 0, "valence_spin_splitting_coefficient_α_eV_Å": 0, "conduction_spin_splitting_meV": 0, "conduction_spin_splitting_coefficient_α_eV_Å": 0}, "ground_state": {"method": "r²SCAN+rVV10", "program": "dft", "energy_above_hull_meV_per_atom": 5, "magnetic_order": "none"}, "notes_on_the_results": {"notes": ["Without the coupling, neither edge is a threefold level that lies clear of the other bands, so no split-off energy is given."]}, "run_times": {"this_property": ["r²SCAN single point, 2 runs (8 atoms): 7 s (36 k-points) and 14 s (180 k-points) on 4 vCPUs (AMD EPYC).", "r²SCAN single point with band energies, 3 runs (8 atoms, 36 k-points): from 7 s (bands at 11 k-points) to 16 s (bands at 85 k-points) on 4 vCPUs (AMD EPYC), summing to 36 s.", "r²SCAN+SOC single point with band energies (8 atoms, 36 k-points, with a search for the band edges over many further k-points): 6 s on 16 vCPUs (AMD EPYC).", "Together these used 5.4 vCPU-minutes."]}}